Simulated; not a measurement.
{"formula": "RhAu2Bi4", "space_group": "C2/m", "property": "Mössbauer parameters", "of": {"nucleus": "197Au"}, "method": {"name": "r²SCAN+rVV10", "program": "dft", "known_error": "Those of linear gold(I) were 11 to 38% too small, and those of square-planar gold(III) up to 1.9 mm/s off, most of all where the measured one is near zero."}, "notes": ["Spin–orbit coupling is left out, which can move the gradients at and beside Au and Bi. In our tests it moved some heavy elements' by next to nothing, and Bi's in Bi₂Se₃ by over half.", "Where the asymmetry is near 1, the signs and Vzz's axis say little.", "The line was fitted to shifts from −1.47 to +2.45 mm/s, so one outside that range may be further off."], "values": {"sites": {"Au1": {"isomer_shift_mm_per_s": null, "quadrupole_splitting_mm_per_s": 0.84, "Vzz_1e21_V_per_m2": 7.59, "asymmetry": 0.5, "Vzz_axis": "at 87° to its shortest bond (to Bi)"}, "Au2": {"isomer_shift_mm_per_s": null, "quadrupole_splitting_mm_per_s": 0.9, "Vzz_1e21_V_per_m2": 8.18, "asymmetry": 0.46, "Vzz_axis": "along b"}, "Au3": {"isomer_shift_mm_per_s": null, "quadrupole_splitting_mm_per_s": -1.47, "Vzz_1e21_V_per_m2": -12.3, "asymmetry": 0.91, "Vzz_axis": "towards a neighbouring Bi"}}}, "structure": {"cell": {"a": 10.424, "b": 8.81, "c": 9.072, "beta": 123.94}, "sites": [["Rh", "4i", 0.3167, 0, 0.5514], ["Au", "2a", 0, 0, 0], ["Au", "2c", 0, 0, 0.5], ["Au", "4e", 0.25, 0.25, 0], ["Bi", "4i", 0.2971, 0, 0.8406], ["Bi", "4i", 0.3594, 0, 0.2782], ["Bi", "8j", 0.0796, 0.2035, 0.3079]], "relaxed_in": "r²SCAN+rVV10", "starting_structure": "a calculated one from the Alexandria database"}, "ground_state": {"method": "r²SCAN+rVV10", "program": "dft", "energy_above_hull_meV_per_atom": 83, "magnetic_order": "none"}, "notes_on_the_results": {"notes": ["The parameters are for atoms at rest. Velocities are for the γ ray of 77.3 keV. The splitting has the sign of eQVzz, for the ground level's tabulated quadrupole moment Q of +547 mb (Stone, IAEA, INDC(NDS)-0833, 2021). A site's number counts its element's sites in the structure's order.", "At Au1 the isomer shift comes out as +2.35 mm/s.", "At Au2 the isomer shift comes out as +2.39 mm/s.", "At Au3 the isomer shift comes out as +2.85 mm/s.", "By Löwdin's projections in the DFT code, Au1's d orbitals hold 9.74 electrons, and dxy + dx²−y² − (dxz + dyz)/2 − dz² is −0.04, with z along the axis of Vzz; Au2's d orbitals hold 9.62 electrons, and dxy + dx²−y² − (dxz + dyz)/2 − dz² is −0.04, with z along the axis of Vzz; Au3's d orbitals hold 9.68 electrons, and dxy + dx²−y² − (dxz + dyz)/2 − dz² is +0.06, with z along the axis of Vzz. These counts move charge from anions to cations, so they compare only between sites with like neighbours, and to about 0.03 electron. A positive imbalance makes Vzz more positive, but uneven p orbitals, which aren't counted, often outweigh it.", "The isomer shift is against a source in Pt, from the density at the nucleus by a straight line that is fitted to the measured shifts of 12 sites. It misses those by nearly a fifth of their range, so the shift isn't given as a value."]}, "run_times": {"this_property": ["r²SCAN+rVV10 single point with electric field gradients (14 atoms, 576 k-points): 46 s on 16 vCPUs (Intel Xeon).", "r²SCAN+rVV10 single point with electric field gradients on a coarser k-mesh as a check (14 atoms, 288 k-points): 2.2 min on 4 vCPUs (Intel Xeon).", "r²SCAN+rVV10 single point (14 atoms, 288 k-points): 31 s on 16 vCPUs (AMD EPYC).", "Together these used 29 vCPU-minutes."]}}